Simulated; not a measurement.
{"formula": "CsCl3", "space_group": "Pnma", "property": "refractive index and optical absorption", "method": {"name": "r²SCAN+rVV10 by independent particles, moved to HSE06's gap, without excitons, local fields, phonons or spin–orbit coupling", "program": "dft", "known_error": "In our tests on 54 crystals with direct gaps over 1.2 eV, it missed the refractive index measured below the gap by 3% on average, while Abbe numbers were about a quarter too high, and absorption near the edge was often only half the measured."}, "notes": ["Local fields, which are strong in a molecule or a molecular ion, would lower the index most along its bonds, and can halve the birefringence.", "The onsets share the error of HSE06's gap. In our tests on 150 semiconductors to which it gave 1 to 4 eV, HSE06 missed the measured gap by 0.3 eV on average, and was up to about 1 eV too narrow in ionic ones.", "The remaining notes are on the crystal's structure and ground state.", "DFT overbinds the Cl₃⁻ ion. In our test of the free ion, Cl⁻ and Cl₂ bind by 1.07 eV in CCSD(T), but by 1.50 in r²SCAN and 1.29 in HSE06. So a crystal that holds it can seem more stable than it is, by about that difference for each ion. In our tests on three salts of Br₃⁻ and I₃⁻, which are measured from the solid halogens, r²SCAN and HSE06 differed by under 0.1 eV, against 0.6 to 0.7 for those of F₃⁻.", "The gap of a halide in r²SCAN+rVV10 is typically 25 to 35% too narrow, by our tests."], "values": {"refractive_index_at_long_wavelengths": 1.89, "electronic_permittivity": 3.57, "refractive_index_at_589_nm": 1.97, "refractive_index_at_589_nm_by_polarisation": {"along a": 2.14, "along b": 1.59, "along c": 2.13}, "birefringence_at_long_wavelengths": 0.456, "birefringence_at_589_nm": 0.555, "abbe_number": 14, "onset_of_direct_absorption_at_1_per_μm_eV": 3.95, "onset_above_band_gap_eV": 0.08, "onset_of_direct_absorption_at_10_per_μm_eV": 4.62, "direct_absorption_at_589_nm_per_μm": 0, "efficiency_of_an_ideal_solar_cell_0.5_μm_thick_by_direct_absorption_percent": 0.0}, "structure": {"cell": {"a": 8.947, "b": 6.252, "c": 9.337}, "sites": [["Cs", "4c", 0.1939, 0.25, 0.0502], ["Cl", "4c", 0.1122, 0.25, 0.5742], ["Cl", "4c", 0.3092, 0.25, 0.3949], ["Cl", "4c", 0.4417, 0.25, 0.7557]], "relaxed_in": "r²SCAN+rVV10", "starting_structure": "a calculated one, made by putting other elements into a structure from the Materials Project or the Crystallography Open Database and relaxing it with the learned potential PET-OMat"}, "ground_state": {"method": "r²SCAN+rVV10", "program": "dft", "energy_above_hull_meV_per_atom": 0, "magnetic_order": "none"}, "notes_on_the_results": {"notes": ["Every transition is moved up by 1.04 eV, which makes the least direct gap 3.92 eV, as in HSE06. The band gap in HSE06 is 3.88 eV, and without phonons nothing is absorbed between the two.", "The transition across r²SCAN+rVV10's least direct gap, at Γ, is weak: its Kane energy 2|p|²/m is 0.07 eV, as a mean over polarisations (0.21 along a, 0.00 along b and 0.00 along c). That is summed over the 2 transitions within about 0.03 eV of the lowest. The first transition at that point whose mean Kane energy is 1 eV or more lies 0.86 eV higher.", "Some polarisation reaches 1 per μm at 3.93 eV, and at 4.47 eV all of them do, a spread of 0.54 eV. By axis, it is first reached at 3.93 eV along a, 4.47 eV along b and 4.01 eV along c.", "Up to 11 eV, the mean ε₂, smoothed by 0.1 eV, has peaks of 26 at 4.8 eV, 0.15 at 6.4 eV and 1.8 at 8.8 eV."]}, "run_times": {"this_property": ["HSE06 single point with band energies (16 atoms, 24 k-points, bands at 5 k-points): 33 s on 32 vCPUs (Intel Xeon).", "r²SCAN+rVV10 single point with independent-particle optics (16 atoms, 54 k-points, 150 bands, k·p interpolation between the k-points): 52 s on 4 vCPUs (AMD EPYC).", "r²SCAN+rVV10 single point with independent-particle optics (16 atoms, 54 k-points, 1 k-point for the optics, 37 empty bands): 29 s on 4 vCPUs (AMD EPYC).", "Together these used 23 vCPU-minutes."]}}